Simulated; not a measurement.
{"material": "amorphous SiO₂/largely crystalline HfO₂ with an oxide layer of 75% Al and 25% Ti", "family": "dipole layers between amorphous silica and largely crystalline hafnia", "design": {"dopant": "Al", "codopant": "Ti", "share": 25}, "added_cations_1e14_per_cm2": {"Al": 5.44, "Ti": 1.81}, "method": "Learned potentials made this structure. NEP89 quenched the two films, and PET-MAD relaxed them, and then, with every mass set to 25 u, melted the middle of the stack at 5000 K, held it at 3200 K for 4.5 ps, cooled it to 1400 K in 9 ps and then to 100 K, and relaxed it. r²SCAN at 500 eV (PAW, Γ point, dipole correction) then relaxed it for up to 12 steps, towards 0.12 eV/Å. Atoms tagged 0 stayed where the potentials put them, and those tagged 2 moved as one body. The undoped stacks' and crystalline oxides' values were calculated beforehand in the DFT code, with the same PAW files. A threshold shift is the vacuum step of a blank, which is the same stack with a layer of HfO₂, less this stack's.", "check_against_measurements": "This method missed its check: for six elements, differences between mean shifts were 0.32 V off, where 0.25 was allowed and predicting no change gives 0.44. That supports a large change's direction, and not its size. The other quantities are unchecked. Measured with Al alone, in other stacks: +40 mV for each 10¹⁴/cm² (Suarez-Segovia et al., IEEE Electron Device Letters), and +0.12 V for 0.56 nm of its oxide (Zheng et al., IEEE Transactions on Electron Devices, 2022). Measured with Ti alone, in other stacks: about +0.25 V for 1 nm of its oxide (Maeng et al., Applied Physics Letters 96, 082905, 2010).", "limits": "There is no silicon channel, gate metal or fixed charge, and the layer was put at the interface by hand. The potentials have no explicit long-range electrostatics. PET-MAD's energies favour large dipoles more than r²SCAN's do, so it probably exaggerates differences between layers. The slab's free faces can set its gap. The melt's height is fixed by an assumed volume for each oxide, which the added thickness mostly repeats.", "note": "This is one small glass. Its step scatters from glass to glass by 0.6 to 1.2 V, depending on the layer, so only the mean of many is a prediction. A state's shares are as the DFT code divides it among the atoms, and another division would give other shares.", "zero_of_the_shifts": "The blank only adds HfO₂ to HfO₂, which should shift nothing, yet its vacuum step lies 0.26 ± 0.05 V from that of the stack with no layer, for an unknown cause. So the zero of these shifts is unsure by about that much, and those from the blank were mostly more negative than the measured ones.", "threshold_shift_of_all_cells_V": {"mean": 0.167, "standard_error": 0.069, "cells": 128, "mean_from_the_stack_with_no_layer": 0.431}, "r2SCAN": {"vacuum_step_hafnia_less_silica_eV": -2.248, "slab_gap_eV": 2.938, "highest_filled_state_shares": {"O": 0.96, "Si": 0.04, "Hf": 0.0, "Al": 0.01, "Ti": 0.0}, "lowest_empty_state_shares": {"O": 0.22, "Si": 0.01, "Hf": 0.02, "Al": 0.01, "Ti": 0.74}, "threshold_shift_V": 0.723, "largest_force_left_eV_per_angstrom": 0.989, "dopants": {"Al": {"effective_coordination_number": 4.31, "oxygen_bond_angstrom": 1.815, "share_of_its_oxygens_on_Si": 0.58, "share_of_its_oxygens_on_Hf": 0.54}, "Ti": {"effective_coordination_number": 4.28, "oxygen_bond_angstrom": 1.861, "share_of_its_oxygens_on_Si": 0.33, "share_of_its_oxygens_on_Hf": 0.56}}, "Si_O_Si_bridges": 39, "oxygens_on_one_Si": 18, "O_O_bonds": 0}, "structure_from_the_learned_potentials": {"cell_angstrom": [10.5, 10.5, 29.0], "elements": "O Si Si O O O Si O O O O Si O Si Si O Si Si O O O Si Si O O O O O O O O O Si O O O Si Si O O O Si O O O O Si O Si O Si O O O O Si O O Si Si O O Si Si O O Si O Si O O O Hf O O Hf O O Hf O O O Hf Hf Hf O O Hf O O Hf O O Hf O O O Hf O O O O O O Hf Hf O O O O O O O O O O O Hf Hf O O O O O O Hf Hf O O Hf O O Hf Hf Hf O O O O Hf O Hf Hf Hf O Al O Al O O Ti O Al O Al Al Ti Al O O O O O O O", "tags": "110111100111101011111011101101111001010000000011000001100111110010010000122122112221122122111222111111122111211212221221112122122211222221111221111111111111111111111", "positions_angstrom": [[1.548, 2.715, 9.912], [1.662, 8.052, 9.668], [0.545, 3.571, 9.085], [8.52, 8.32, 16.748], [10.443, 4.672, 10.134], [8.19, 3.413, 12.778], [5.615, 2.529, 14.575], [4.433, 6.752, 5.498], [5.133, 9.379, 5.994], [9.133, 10.057, 11.222], [4.868, 5.524, 9.715], [10.006, 6.111, 10.687], [1.577, 1.502, 17.681], [8.955, 9.348, 7.135], [3.087, 7.491, 13.952], [5.259, 4.156, 5.554], [0.141, 6.529, 13.681], [8.299, 9.895, 12.639], [1.563, 7.327, 13.404], [7.706, 1.317, 9.507], [6.471, 5.436, 12.412], [8.358, 6.497, 8.388], [2.197, 10.201, 11.953], [5.721, 2.794, 12.892], [1.334, 0.962, 11.493], [4.256, 7.725, 7.935], [8.583, 6.441, 9.985], [9.931, 6.138, 12.286], [6.817, 6.023, 8.312], [6.26, 6.614, 14.787], [9.532, 7.182, 14.635], [3.174, 6.177, 14.97], [6.254, 0.483, 9.533], [9.848, 2.943, 8.111], [9.446, 10.3, 8.349], [4.312, 7.304, 12.866], [4.066, 5.213, 5.932], [1.749, 2.523, 11.53], [5.896, 3.523, 7.964], [5.955, 1.586, 6.039], [10.474, 4.151, 5.821], [6.244, 3.152, 6.418], [1.408, 8.662, 8.172], [2.59, 8.597, 5.931], [10.284, 9.016, 6.209], [8.441, 7.936, 7.708], [6.869, 3.905, 12.024], [9.331, 9.599, 13.982], [6.064, 0.06, 6.652], [7.864, 3.404, 6.232], [1.165, 8.214, 6.638], [2.559, 4.74, 5.484], [1.379, 4.453, 7.988], [7.095, 9.553, 9.772], [0.865, 3.349, 12.572], [1.242, 4.994, 6.436], [0.971, 6.608, 6.467], [2.603, 6.731, 9.602], [0.285, 10.399, 14.281], [8.53, 10.409, 9.728], [5.343, 1.127, 10.615], [6.772, 3.954, 10.383], [9.262, 3.897, 6.896], [3.867, 6.323, 8.725], [2.21, 9.107, 10.744], [5.434, 0.229, 8.152], [4.122, 8.143, 6.337], [0.3, 7.429, 10.217], [6.134, 4.733, 9.026], [9.126, 5.378, 7.538], [7.634, 10.082, 6.495], [3.843, 5.244, 7.531], [2.095, 2.309, 19.44], [5.566, 7.651, 21.699], [5.565, 10.374, 21.505], [10.45, 2.778, 17.089], [9.066, 7.65, 21.697], [7.318, 5.164, 23.46], [4.919, 5.687, 16.024], [5.526, 8.804, 19.127], [9.068, 10.374, 21.506], [0.315, 2.724, 23.51], [9.066, 3.872, 23.087], [9.076, 5.042, 19.384], [7.299, 2.142, 17.416], [3.815, 5.165, 23.46], [9.064, 2.4, 21.697], [5.512, 0.277, 19.322], [3.815, 7.973, 23.512], [7.315, 2.723, 23.516], [9.293, 10.493, 19.292], [0.296, 1.316, 19.938], [9.463, 3.193, 15.349], [9.067, 9.121, 23.089], [0.316, 7.973, 23.512], [0.316, 10.415, 23.463], [8.45, 8.668, 19.216], [2.127, 5.571, 18.877], [6.002, 5.691, 17.741], [2.116, 7.613, 18.298], [8.743, 3.537, 18.121], [7.262, 6.028, 19.87], [0.18, 6.376, 19.672], [0.315, 5.165, 23.46], [2.066, 3.871, 23.087], [4.932, 9.878, 15.712], [3.406, 3.905, 19.486], [7.389, 0.946, 19.724], [7.316, 10.414, 23.463], [3.794, 1.198, 19.843], [9.094, 1.127, 17.534], [9.067, 5.124, 21.503], [10.294, 1.433, 14.041], [2.066, 10.373, 21.506], [5.566, 5.125, 21.504], [5.566, 2.4, 21.7], [0.792, 5.965, 17.063], [5.566, 3.871, 23.087], [7.315, 6.536, 21.987], [8.746, 6.251, 17.902], [6.064, 3.076, 18.676], [0.799, 3.851, 18.79], [2.066, 2.399, 21.698], [0.693, 5.2, 14.435], [3.816, 2.724, 23.513], [3.815, 1.284, 21.988], [7.156, 7.563, 18.135], [7.316, 7.972, 23.514], [2.065, 5.124, 21.504], [2.066, 9.12, 23.088], [5.082, 3.855, 15.308], [3.936, 6.475, 19.681], [0.315, 6.535, 21.986], [5.567, 9.121, 23.089], [0.314, 1.285, 21.987], [2.065, 7.651, 21.696], [3.816, 10.415, 23.464], [6.654, 9.25, 15.191], [3.369, 9.83, 17.55], [10.313, 7.562, 17.812], [1.467, 3.4, 15.809], [7.315, 1.285, 21.989], [3.815, 6.536, 21.986], [5.308, 4.759, 19.398], [4.768, 1.18, 14.778], [1.62, 10.274, 17.293], [4.938, 7.769, 16.897], [8.516, 2.146, 13.999], [7.096, 2.279, 15.308], [7.447, 8.481, 12.808], [6.118, 7.058, 13.063], [3.518, 8.803, 14.8], [4.482, 1.566, 12.004], [3.224, 5.174, 17.196], [1.867, 5.182, 15.86], [8.259, 8.391, 14.983], [3.866, 8.137, 18.299], [0.461, 3.389, 14.257], [3.29, 2.781, 11.857], [7.691, 0.787, 13.112], [0.811, 10.114, 15.767], [3.684, 0.068, 12.403], [5.961, 0.565, 17.378], [0.347, 9.509, 18.32], [1.329, 9.776, 13.26]]}, "structure_after_r2SCAN": {"cell_angstrom": [10.5, 10.5, 29.0], "elements": "O Si Si O O O Si O O O O Si O Si Si O Si Si O O O Si Si O O O O O O O O O Si O O O Si Si O O O Si O O O O Si O Si O Si O O O O Si O O Si Si O O Si Si O O Si O Si O O O Hf O O Hf O O Hf O O O Hf Hf Hf O O Hf O O Hf O O Hf O O O Hf O O O O O O Hf Hf O O O O O O O O O O O Hf Hf O O O O O O Hf Hf O O Hf O O Hf Hf Hf O O O O Hf O Hf Hf Hf O Al O Al O O Ti O Al O Al Al Ti Al O O O O O O O", "tags": "110111100111101011111011101101111001010000000011000001100111110010010000122122112221122122111222111111122111211212221221112122122211222221111221111111111111111111111", "positions_angstrom": [[1.612, 2.712, 9.841], [1.65, 7.951, 9.615], [0.545, 3.571, 9.085], [8.375, 8.31, 16.321], [10.455, 4.642, 10.178], [8.34, 3.31, 12.57], [5.812, 2.541, 14.306], [4.433, 6.752, 5.498], [5.133, 9.379, 5.994], [9.254, 10.021, 11.078], [4.877, 5.535, 9.734], [9.981, 6.094, 10.653], [1.559, 1.13, 17.242], [8.955, 9.348, 7.135], [3.208, 7.415, 13.706], [5.259, 4.156, 5.554], [0.368, 6.459, 13.509], [8.371, 9.816, 12.43], [1.714, 7.272, 13.084], [7.641, 1.305, 9.529], [6.589, 5.326, 12.265], [8.358, 6.497, 8.388], [2.22, 9.985, 11.874], [5.87, 2.802, 12.658], [1.492, 0.692, 11.121], [4.256, 7.725, 7.935], [8.544, 6.405, 9.996], [9.894, 6.188, 12.266], [6.817, 6.023, 8.312], [6.723, 6.755, 14.474], [9.936, 7.098, 14.703], [3.355, 6.054, 14.63], [6.209, 0.425, 9.57], [9.848, 2.943, 8.111], [9.446, 10.3, 8.349], [4.473, 7.27, 12.677], [4.066, 5.213, 5.932], [1.806, 2.252, 11.387], [5.896, 3.523, 7.964], [5.955, 1.586, 6.039], [10.474, 4.151, 5.821], [6.244, 3.152, 6.418], [1.408, 8.662, 8.172], [2.59, 8.597, 5.931], [10.284, 9.016, 6.209], [8.441, 7.936, 7.708], [7.005, 3.793, 11.86], [9.259, 9.258, 13.799], [6.064, 0.06, 6.652], [7.864, 3.404, 6.232], [1.165, 8.214, 6.638], [2.559, 4.74, 5.484], [1.379, 4.453, 7.988], [7.11, 9.521, 9.754], [0.726, 2.84, 12.416], [1.242, 4.994, 6.436], [0.971, 6.608, 6.467], [2.518, 6.592, 9.51], [0.18, 9.996, 14.266], [8.512, 10.424, 9.678], [5.309, 0.896, 10.75], [6.873, 3.914, 10.251], [9.262, 3.897, 6.896], [3.867, 6.323, 8.725], [2.34, 8.833, 10.749], [5.434, 0.229, 8.152], [4.122, 8.143, 6.337], [0.251, 7.407, 10.154], [6.134, 4.733, 9.026], [9.126, 5.378, 7.538], [7.634, 10.082, 6.495], [3.843, 5.244, 7.531], [2.087, 2.085, 18.973], [5.558, 7.494, 21.241], [5.556, 10.217, 21.048], [10.486, 2.526, 16.641], [9.057, 7.493, 21.24], [7.309, 5.007, 23.002], [5.177, 5.736, 15.603], [5.362, 8.518, 18.773], [9.06, 10.217, 21.048], [0.306, 2.567, 23.052], [9.057, 3.714, 22.629], [9.095, 4.985, 18.911], [7.315, 1.969, 17.244], [3.806, 5.008, 23.003], [9.055, 2.243, 21.24], [5.437, -0.03, 18.894], [3.806, 7.816, 23.054], [7.307, 2.566, 23.058], [9.249, 10.286, 18.88], [0.291, 1.146, 19.49], [9.612, 3.267, 14.929], [9.058, 8.964, 22.631], [0.308, 7.816, 23.054], [0.308, 10.258, 23.005], [7.971, 8.778, 18.95], [2.044, 5.414, 18.508], [6.061, 5.627, 17.364], [2.062, 7.499, 17.674], [8.804, 3.42, 17.658], [7.316, 5.958, 19.424], [0.286, 6.011, 19.383], [0.306, 5.008, 23.003], [2.058, 3.714, 22.629], [4.908, 9.896, 15.318], [3.358, 3.742, 19.056], [7.304, 0.888, 19.209], [7.307, 10.256, 23.005], [3.812, 1.025, 19.396], [9.115, 0.955, 17.163], [9.059, 4.967, 21.045], [10.246, 1.031, 14.44], [2.058, 10.216, 21.048], [5.558, 4.968, 21.046], [5.558, 2.243, 21.242], [0.903, 5.693, 16.646], [5.558, 3.714, 22.629], [7.307, 6.379, 21.529], [8.909, 6.337, 17.507], [6.058, 3.036, 18.301], [0.889, 3.586, 18.239], [2.058, 2.242, 21.24], [1.035, 5.11, 14.062], [3.807, 2.567, 23.055], [3.807, 1.127, 21.531], [7.165, 7.484, 17.798], [7.308, 7.815, 23.056], [2.056, 4.967, 21.046], [2.058, 8.963, 22.63], [5.278, 3.866, 15.013], [3.827, 6.372, 19.268], [0.306, 6.378, 21.528], [5.558, 8.964, 22.631], [0.306, 1.128, 21.53], [2.057, 7.494, 21.238], [3.807, 10.258, 23.006], [6.529, 9.304, 14.634], [3.407, 9.647, 17.306], [10.406, 7.448, 16.677], [1.665, 3.232, 15.488], [7.306, 1.128, 21.531], [3.807, 6.379, 21.528], [5.196, 4.643, 18.929], [4.866, 1.224, 14.227], [1.607, 9.85, 17.151], [5.126, 7.76, 16.426], [8.661, 2.072, 13.844], [7.217, 2.192, 15.092], [7.512, 8.398, 12.423], [6.266, 7.004, 12.675], [3.435, 8.702, 14.628], [4.513, 1.312, 12.227], [3.49, 5.187, 16.878], [2.154, 4.981, 15.575], [7.933, 8.165, 14.644], [3.85, 7.858, 17.791], [0.628, 3.411, 14.026], [3.282, 2.509, 11.937], [7.858, 0.719, 12.946], [0.735, 9.338, 15.653], [3.657, -0.212, 12.474], [5.87, 0.423, 16.956], [0.187, 9.157, 18.036], [1.202, 9.689, 13.115]]}, "run_times": ["melt and quench of 2 cells with the learned potential PET-MAD, 64 runs (165 atoms): 2,324 to 6,083 s each on 4 vCPUs (AMD EPYC, Intel Xeon).", "r²SCAN relaxation, 128 runs (165 atoms): 109 to 715 s each on 16 vCPUs (AMD EPYC, Intel Xeon).", "HSE06 single point, 4 runs (165 atoms): 461 to 932 s each on 16 vCPUs (AMD EPYC, Intel Xeon)."]}